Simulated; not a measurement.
{"material": "amorphous SiO₂/largely crystalline HfO₂ with an oxide layer of 75% Li and 25% Y", "family": "dipole layers between amorphous silica and largely crystalline hafnia", "design": {"dopant": "Y", "codopant": "Li", "share": 75}, "added_cations_1e14_per_cm2": {"Li": 5.44, "Y": 1.81}, "method": "Learned potentials made this structure. NEP89 quenched the two films, and PET-MAD relaxed them, and then, with every mass set to 25 u, melted the middle of the stack at 5000 K, held it at 3200 K for 4.5 ps, cooled it to 1400 K in 9 ps and then to 100 K, and relaxed it. r²SCAN at 500 eV (PAW, Γ point, dipole correction) then relaxed it for up to 12 steps, towards 0.12 eV/Å. Atoms tagged 0 stayed where the potentials put them, and those tagged 2 moved as one body. The undoped stacks' and crystalline oxides' values were calculated beforehand in the DFT code, with the same PAW files. A threshold shift is the vacuum step of a blank, which is the same stack with a layer of HfO₂, less this stack's.", "check_against_measurements": "This method missed its check: for six elements, differences between mean shifts were 0.32 V off, where 0.25 was allowed and predicting no change gives 0.44. That supports a large change's direction, and not its size. The other quantities are unchecked. No measured shift was compared for Li. Measured with Y alone, in other stacks: −0.14 V for 0.1 nm of its oxide, and −0.22 V for 0.7 nm (Zheng et al., IEEE Transactions on Electron Devices, 2022).", "limits": "There is no silicon channel, gate metal or fixed charge, and the layer was put at the interface by hand. The potentials have no explicit long-range electrostatics. PET-MAD's energies favour large dipoles more than r²SCAN's do, so it probably exaggerates differences between layers. The slab's free faces can set its gap. The melt's height is fixed by an assumed volume for each oxide, which the added thickness mostly repeats.", "note": "This is one small glass. Its step scatters from glass to glass by 0.6 to 1.2 V, depending on the layer, so only the mean of many is a prediction. A state's shares are as the DFT code divides it among the atoms, and another division would give other shares.", "zero_of_the_shifts": "The blank only adds HfO₂ to HfO₂, which should shift nothing, yet its vacuum step lies 0.26 ± 0.05 V from that of the stack with no layer, for an unknown cause. So the zero of these shifts is unsure by about that much, and those from the blank were mostly more negative than the measured ones.", "threshold_shift_of_all_cells_V": {"mean": -0.751, "standard_error": 0.082, "cells": 127, "mean_from_the_stack_with_no_layer": -0.49}, "r2SCAN": {"vacuum_step_hafnia_less_silica_eV": -0.443, "slab_gap_eV": 4.037, "highest_filled_state_shares": {"O": 0.93, "Si": 0.06, "Hf": 0.0, "Li": 0.01, "Y": 0.0}, "lowest_empty_state_shares": {"O": 0.66, "Si": 0.31, "Hf": 0.01, "Li": 0.02, "Y": 0.0}, "threshold_shift_V": -0.533, "largest_force_left_eV_per_angstrom": 0.067, "dopants": {"Li": {"effective_coordination_number": 3.19, "oxygen_bond_angstrom": 1.978, "share_of_its_oxygens_on_Si": 0.71, "share_of_its_oxygens_on_Hf": 0.35}, "Y": {"effective_coordination_number": 4.16, "oxygen_bond_angstrom": 2.197, "share_of_its_oxygens_on_Si": 0.5, "share_of_its_oxygens_on_Hf": 0.5}}, "Si_O_Si_bridges": 43, "oxygens_on_one_Si": 10, "O_O_bonds": 0}, "structure_from_the_learned_potentials": {"cell_angstrom": [10.5, 10.5, 28.0], "elements": "O O O O O O Si O Si Si Si O O O O O Si Si Si O O O O O O Si Si Si O O O Si O O O O Si O O O O Si O O O O Si Si O O Si Si O O Si O O O O O Si Si Si Si O O O Si O O O Si O O Hf O O Hf O Hf O O O Hf O Hf O O O O Hf O Hf Hf Hf Hf O O O O O O Hf O O O Hf O Hf O O O O Hf O O Hf Hf O O O Hf O O Hf O Hf O O O Hf Hf O O O Hf Hf O O O O Hf O O O Li Li Li O Li Li Y O Y O O Li O", "tags": "10111001101101000101001001100010000101111001000010001111001111100101010121112212222122111221211121121122211112112222121221122112211122122111222111111111111111", "positions_angstrom": [[8.239, 2.779, 9.735], [5.072, 6.774, 6.483], [6.259, 5.531, 9.675], [0.112, 2.336, 10.94], [4.028, 10.095, 12.692], [7.881, 7.636, 6.146], [1.552, 8.604, 6.488], [6.495, 7.84, 10.948], [3.14, 6.188, 9.596], [4.148, 9.952, 6.321], [7.849, 0.351, 11.764], [4.282, 7.371, 9.606], [2.979, 3.093, 6.39], [5.635, 1.757, 15.502], [3.766, 5.393, 8.213], [9.77, 1.144, 8.578], [4.413, 2.364, 6.622], [6.787, 8.068, 12.523], [8.202, 1.289, 8.982], [3.238, 5.365, 11.011], [1.189, 4.68, 7.972], [5.832, 3.13, 6.314], [1.615, 0.507, 12.336], [2.469, 7.542, 7.353], [9.342, 5.638, 5.425], [2.556, 6.124, 12.41], [3.303, 0.86, 11.97], [9.357, 4.074, 5.871], [6.7, 7.83, 8.337], [0.802, 9.751, 7.352], [1.49, 6.51, 9.564], [0.252, 5.694, 8.833], [4.373, 0.968, 5.774], [9.897, 6.681, 7.833], [2.63, 5.498, 5.89], [8.717, 3.878, 12.068], [3.447, 0.871, 8.775], [7.6, 3.196, 14.353], [0.552, 10.2, 10.119], [6.005, 4.181, 12.522], [0.96, 6.072, 12.579], [7.42, 2.819, 6.594], [1.883, 1.278, 8.592], [5.314, 4.462, 15.286], [0.444, 3.66, 5.784], [4.423, 2.023, 8.21], [1.805, 4.212, 6.515], [0.62, 0.262, 8.591], [7.191, 9.653, 12.567], [3.784, 10.035, 7.913], [9.432, 7.019, 6.292], [6.34, 7.835, 6.76], [3.601, 2.275, 12.52], [9.817, 4.815, 9.846], [5.933, 7.088, 9.639], [2.993, 7.699, 12.14], [8.34, 2.939, 5.185], [7.462, 1.465, 7.527], [5.362, 7.888, 13.367], [3.602, 0.647, 10.361], [6.335, 3.203, 15.407], [9.435, 3.435, 10.68], [3.853, 8.57, 13.211], [3.541, 6.37, 6.938], [8.438, 3.956, 7.27], [7.701, 0.244, 10.097], [2.795, 9.296, 5.616], [7.293, 3.295, 12.724], [5.598, 9.187, 6.196], [7.195, 1.755, 12.19], [0.24, 7.899, 5.749], [0.326, 0.743, 11.367], [7.852, 3.07, 20.796], [1.025, 6.61, 17.024], [2.35, 6.522, 18.601], [6.49, 4.822, 18.946], [7.851, 10.071, 20.797], [4.013, 1.316, 21.294], [9.013, 10.029, 17.178], [1.348, 6.565, 22.389], [7.896, 1.318, 22.754], [10.38, 6.567, 20.995], [10.379, 3.067, 20.997], [7.852, 3.108, 18.665], [2.643, 4.816, 22.765], [1.348, 3.065, 22.389], [3.012, 8.59, 14.597], [6.456, 8.316, 19.058], [10.075, 4.816, 15.24], [7.895, 4.818, 22.752], [6.602, 3.065, 22.383], [1.235, 8.303, 18.849], [9.265, 4.816, 21.281], [2.646, 3.046, 18.739], [5.138, 4.914, 17.407], [7.646, 10.063, 18.669], [0.202, 1.316, 22.809], [1.345, 4.55, 18.367], [9.002, 8.318, 19.104], [5.456, 1.315, 22.815], [4.045, 3.045, 17.318], [6.231, 6.665, 17.138], [1.348, 10.065, 22.389], [0.201, 4.817, 22.811], [2.602, 6.569, 20.808], [9.042, 4.872, 19.087], [10.183, 5.007, 17.18], [9.42, 3.026, 17.243], [5.048, 1.122, 17.31], [10.378, 10.065, 20.998], [8.945, 6.641, 17.136], [3.738, 8.289, 19.133], [5.126, 10.066, 21.002], [6.602, 6.564, 22.382], [2.643, 1.319, 22.766], [5.455, 8.314, 22.814], [5.072, 8.3, 17.583], [9.266, 1.316, 21.282], [3.787, 1.22, 19.164], [2.6, 3.07, 20.806], [7.853, 6.57, 20.796], [7.616, 6.588, 18.699], [1.359, 1.47, 18.446], [2.643, 8.318, 22.763], [4.015, 8.315, 21.292], [6.552, 1.438, 18.62], [10.28, 8.28, 17.301], [5.455, 4.815, 22.814], [7.894, 8.317, 22.751], [1.093, 9.934, 16.957], [2.375, 10.044, 18.636], [10.253, 1.141, 17.23], [0.201, 8.314, 22.811], [5.126, 3.066, 21.002], [6.862, 3.555, 16.912], [6.602, 10.064, 22.384], [9.266, 8.316, 21.281], [3.375, 5.571, 13.672], [6.251, 9.901, 17.128], [3.756, 10.013, 17.17], [5.127, 6.565, 21.0], [4.013, 4.815, 21.293], [2.6, 10.072, 20.807], [3.768, 4.892, 19.139], [7.889, 7.111, 13.154], [7.703, 4.696, 9.008], [5.337, 5.703, 13.782], [2.874, 6.692, 15.263], [3.734, 6.57, 17.1], [4.07, 3.722, 13.471], [9.62, 2.995, 14.957], [1.192, 9.959, 14.71], [9.014, 1.29, 19.141], [9.837, 6.508, 13.922], [0.148, 1.34, 15.323], [9.458, 0.323, 12.131], [5.175, 4.527, 10.916], [10.395, 8.305, 15.145]]}, "structure_after_r2SCAN": {"cell_angstrom": [10.5, 10.5, 28.0], "elements": "O O O O O O Si O Si Si Si O O O O O Si Si Si O O O O O O Si Si Si O O O Si O O O O Si O O O O Si O O O O Si Si O O Si Si O O Si O O O O O Si Si Si Si O O O Si O O O Si O O Hf O O Hf O Hf O O O Hf O Hf O O O O Hf O Hf Hf Hf Hf O O O O O O Hf O O O Hf O Hf O O O O Hf O O Hf Hf O O O Hf O O Hf O Hf O O O Hf Hf O O O Hf Hf O O O O Hf O O O Li Li Li O Li Li Y O Y O O Li O", "tags": "10111001101101000101001001100010000101111001000010001111001111100101010121112212222122111221211121121122211112112222121221122112211122122111222111111111111111", "positions_angstrom": [[8.266, 2.774, 9.722], [5.072, 6.774, 6.483], [6.24, 5.508, 9.619], [0.196, 2.331, 10.862], [4.059, 10.036, 12.685], [7.881, 7.636, 6.146], [1.552, 8.604, 6.488], [6.546, 7.792, 10.925], [3.156, 6.184, 9.591], [4.148, 9.952, 6.321], [7.912, 0.322, 11.728], [4.293, 7.375, 9.585], [2.979, 3.093, 6.39], [5.886, 1.555, 15.331], [3.766, 5.393, 8.213], [9.77, 1.144, 8.578], [4.413, 2.364, 6.622], [6.909, 8.015, 12.484], [8.202, 1.289, 8.982], [3.296, 5.325, 10.973], [1.189, 4.68, 7.972], [5.832, 3.13, 6.314], [1.69, 0.513, 12.285], [2.469, 7.542, 7.353], [9.342, 5.638, 5.425], [2.674, 6.058, 12.399], [3.381, 0.827, 11.957], [9.357, 4.074, 5.871], [6.7, 7.83, 8.337], [0.802, 9.751, 7.352], [1.503, 6.5, 9.558], [0.252, 5.694, 8.833], [4.373, 0.968, 5.774], [9.897, 6.681, 7.833], [2.63, 5.498, 5.89], [8.82, 3.846, 12.026], [3.447, 0.871, 8.775], [7.79, 3.107, 14.245], [0.586, 10.176, 10.104], [6.127, 4.159, 12.452], [1.08, 6.013, 12.547], [7.42, 2.819, 6.594], [1.883, 1.278, 8.592], [5.504, 4.274, 15.174], [0.444, 3.66, 5.784], [4.423, 2.023, 8.21], [1.805, 4.212, 6.515], [0.62, 0.262, 8.591], [7.303, 9.601, 12.528], [3.784, 10.035, 7.913], [9.432, 7.019, 6.292], [6.34, 7.835, 6.76], [3.73, 2.23, 12.503], [9.821, 4.804, 9.818], [5.937, 7.069, 9.624], [3.123, 7.631, 12.123], [8.34, 2.939, 5.185], [7.462, 1.465, 7.527], [5.504, 7.848, 13.345], [3.647, 0.616, 10.345], [6.532, 3.021, 15.29], [9.499, 3.409, 10.634], [3.988, 8.494, 13.198], [3.541, 6.37, 6.938], [8.438, 3.956, 7.27], [7.73, 0.208, 10.067], [2.795, 9.296, 5.616], [7.398, 3.255, 12.652], [5.598, 9.187, 6.196], [7.241, 1.723, 12.115], [0.24, 7.899, 5.749], [0.395, 0.748, 11.334], [8.199, 2.878, 20.624], [1.355, 6.439, 16.844], [2.677, 6.342, 18.44], [6.822, 4.632, 18.805], [8.198, 9.879, 20.625], [4.36, 1.124, 21.122], [9.32, 9.844, 17.023], [1.695, 6.373, 22.217], [8.243, 1.126, 22.582], [10.727, 6.375, 20.823], [10.726, 2.875, 20.825], [8.162, 2.923, 18.501], [2.99, 4.624, 22.593], [1.695, 2.873, 22.217], [3.191, 8.455, 14.594], [6.79, 8.122, 18.886], [10.36, 4.631, 15.088], [8.242, 4.625, 22.58], [6.95, 2.872, 22.211], [1.569, 8.116, 18.694], [9.612, 4.624, 21.109], [2.964, 2.852, 18.58], [5.434, 4.733, 17.292], [7.962, 9.876, 18.505], [0.549, 1.124, 22.637], [1.688, 4.357, 18.164], [9.339, 8.12, 18.935], [5.803, 1.123, 22.642], [4.359, 2.845, 17.176], [6.555, 6.46, 16.98], [1.696, 9.872, 22.217], [0.548, 4.625, 22.639], [2.949, 6.377, 20.635], [9.38, 4.689, 18.911], [10.509, 4.818, 17.017], [9.701, 2.848, 17.075], [5.364, 0.923, 17.167], [10.725, 9.873, 20.826], [9.267, 6.449, 16.953], [4.074, 8.098, 18.964], [5.473, 9.873, 20.83], [6.949, 6.372, 22.21], [2.99, 1.127, 22.594], [5.802, 8.122, 22.642], [5.406, 8.108, 17.419], [9.613, 1.124, 21.11], [4.119, 1.024, 18.997], [2.948, 2.878, 20.634], [8.2, 6.377, 20.624], [7.95, 6.393, 18.53], [1.686, 1.289, 18.285], [2.99, 8.126, 22.591], [4.362, 8.123, 21.12], [6.882, 1.241, 18.464], [10.593, 8.102, 17.168], [5.802, 4.623, 22.642], [8.242, 8.125, 22.579], [1.385, 9.765, 16.816], [2.703, 9.857, 18.474], [10.549, 0.962, 17.107], [0.548, 8.122, 22.639], [5.474, 2.873, 20.83], [7.103, 3.347, 16.778], [6.95, 9.872, 22.212], [9.613, 8.123, 21.109], [3.519, 5.494, 13.634], [6.571, 9.715, 16.968], [4.076, 9.825, 17.015], [5.474, 6.372, 20.828], [4.36, 4.623, 21.121], [2.948, 9.88, 20.635], [4.094, 4.705, 18.978], [8.02, 7.051, 13.079], [7.729, 4.703, 9.032], [5.491, 5.609, 13.739], [2.981, 6.558, 15.263], [4.052, 6.39, 16.95], [4.178, 3.642, 13.522], [9.841, 2.822, 14.855], [1.387, 9.814, 14.58], [9.346, 1.105, 18.971], [9.952, 6.38, 13.888], [0.378, 1.172, 15.187], [9.52, 0.352, 12.088], [5.201, 4.478, 10.89], [10.615, 8.158, 15.013]]}, "run_times": ["melt and quench of 2 cells with the learned potential PET-MAD, 64 runs (158 atoms): 1,985 to 5,179 s each on 4 vCPUs (AMD EPYC, Intel Xeon).", "r²SCAN relaxation, 127 runs (158 atoms): 90 to 595 s each on 16 vCPUs (AMD EPYC, Intel Xeon).", "HSE06 single point, 4 runs (158 atoms): 403 to 1,016 s each on 16 vCPUs (AMD EPYC, Intel Xeon)."]}